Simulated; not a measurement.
{"formula": "NpNi2Si2", "space_group": "I4/mmm", "property": "altermagnetism and spin splitting", "method": {"name": "r²SCAN", "program": "dft", "known_error": "Its classing of a given order agreed with a second analysis for all 137 antiferromagnets in our tests, so it is as sure as the calculated order and structure."}, "notes": ["These values belong to the calculated collinear order, which may well not be the real one, and another order would have others.", "The values leave out spin–orbit coupling.", "The remaining notes are on the crystal's structure and ground state.", "A real form can lie above another if it is made at high pressure or temperature. DFT can also misrank two forms, as r²SCAN puts rutile above anatase, and hcp Co above bcc.", "A partly filled 5f shell has several states in r²SCAN, and a calculation can end in one that is up to 0.1 eV per atom above the lowest, with another gap and another ranking of the magnetic orders. In our tests, r²SCAN's volumes for metals with moments on uranium, plutonium or americium ran from 6% too small to 15% too large.", "The moments on neptunium are the spins alone, without the orbital moment, which opposes the spin and is usually as large or larger. The real moments on neptunium, and their order, may be quite different, and in many such metals they vanish.", "DFT can miss strong correlation in the 5f bands of neptunium, so the real states at the Fermi level may be quite different.", "r²SCAN can give a metal moments that are too large, or that the real one lacks, and can choose the wrong order."], "caution": "The crystal's structure or ground state is in some doubt; see the notes after the results.", "values": {"is_altermagnet": false, "largest_spin_moment_within_a_sphere_μB": 3.53}, "structure": {"cell": {"a": 3.948, "c": 9.672}, "sites": [["Np", "2a", 0, 0, 0], ["Ni", "4d", 0, 0.5, 0.25], ["Si", "4e", 0, 0, 0.3725]], "relaxed_in": "r²SCAN", "starting_structure": "a calculated one from the Materials Project"}, "ground_state": {"method": "r²SCAN", "program": "dft", "energy_above_hull_meV_per_atom": 17, "magnetic_order": "antiferromagnetic"}, "notes_on_the_results": {"notes": ["In the calculated order, spins are opposed in all of the Np–Np pairs at 3.95 Å and in 1/3 at 5.58 Å. The real crystal's pattern can be another.", "It isn't an altermagnet, since a translation takes one spin's atoms to the other's, which makes the two spins' bands the same at every k-point. None of the orders that were searched is one.", "The remaining notes are on the crystal's structure and ground state.", "The crystal lies 17 meV per atom above another structure of this formula, one built by analogy with a form of NpPt₂Si₂, in space group P4/nmm."]}}